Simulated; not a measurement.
{"formula": "Cs3SrNp2O9", "space_group": "P3m1", "property": "electric field gradients and quadrupole couplings", "method": {"name": "r²SCAN+U (U = 1 eV on Np)", "program": "dft", "known_error": "In our tests on 74 crystals, none a known magnet or with a U, 83 quadrupole couplings lay typically 10% from the measured ones, but small ones can be far off, and in four salts with nearly degenerate d orbitals Fe's Mössbauer splittings were mostly 1.6 to 3 times too large."}, "notes": ["The gradients are for atoms at rest. Vzz is the tensor's principal value of largest size. A coupling is the size of eQVzz/h, for the isotope's tabulated quadrupole moment Q (Stone, IAEA, INDC(NDS)-0833, 2021). A site's number counts its element's sites in the structure's order.", "Spin–orbit coupling is left out, which can move the gradients at and beside Np. In our tests it moved some heavy elements' by next to nothing, and Bi's in Bi₂Se₃ by over half.", "The gradients are those of the magnetic state, whose order, uneven filling of the orbitals or slight distortion can give a site a gradient or an asymmetry that the structure's symmetry forbids. Where it makes a site's atoms differ, the largest is given. An NQR line leaves out the hyperfine field of that order, which would split it.", "The remaining notes are on the crystal's structure and ground state.", "The ground state's moments on neptunium are the spins alone, without the orbital moments that spin–orbit coupling brings. The real moments on neptunium, and their order, may be quite different, or they may vanish.", "With spin–orbit coupling a gap in r²SCAN+U is usually too narrow, so it needn't be nearer the real one than the gap without.", "r²SCAN+U can choose the wrong magnetic order, or give one to a crystal that really has none.", "With a U, an order of the f orbitals can distort a crystal far more than it really does."], "caution": "The crystal's structure or ground state is in some doubt; see the notes after the results.", "values": {"sites": {"Cs1": {"Vzz_1e21_V_per_m2": 2.91, "asymmetry": 0.0, "isotope": "133Cs", "quadrupole_coupling_size_MHz": 0.241, "highest_NQR_line_MHz": 0.052}, "Cs2": {"Vzz_1e21_V_per_m2": -1.7, "asymmetry": 0.0, "isotope": "133Cs", "quadrupole_coupling_size_MHz": 0.141, "highest_NQR_line_MHz": 0.03}, "Cs3": {"Vzz_1e21_V_per_m2": -1.85, "asymmetry": 0.0, "isotope": "133Cs", "quadrupole_coupling_size_MHz": 0.154, "highest_NQR_line_MHz": 0.033}, "Sr": {"Vzz_1e21_V_per_m2": -1.69, "asymmetry": 0.0, "isotope": "87Sr", "quadrupole_coupling_size_MHz": 12.5, "highest_NQR_line_MHz": 2.08}, "Np1": {"Vzz_1e21_V_per_m2": null}, "Np2": {"Vzz_1e21_V_per_m2": null}, "O1": {"Vzz_1e21_V_per_m2": 3.52, "asymmetry": 0.06, "Vzz_axis": "towards a neighbouring Np", "isotope": "17O", "quadrupole_coupling_size_MHz": 2.18, "highest_NQR_line_MHz": 0.652}, "O2": {"Vzz_1e21_V_per_m2": 6.06, "asymmetry": 0.03, "Vzz_axis": "towards a neighbouring Np", "isotope": "17O", "quadrupole_coupling_size_MHz": 3.75, "highest_NQR_line_MHz": 1.12}, "O3": {"Vzz_1e21_V_per_m2": 2.44, "asymmetry": 0.14, "Vzz_axis": "towards a neighbouring Np", "isotope": "17O", "quadrupole_coupling_size_MHz": 1.51, "highest_NQR_line_MHz": 0.451}}}, "structure": {"cell": {"a": 6.306, "c": 7.75}, "sites": [["Cs", "1a", 0, 0, 0], ["Cs", "1b", "1/3", "2/3", 0.3422], ["Cs", "1c", "2/3", "1/3", 0.657], ["Sr", "1a", 0, 0, 0.4963], ["Np", "1b", "1/3", "2/3", 0.8458], ["Np", "1c", "2/3", "1/3", 0.1565], ["O", "3d", 0.1872, 0.8128, 0.6978], ["O", "3d", 0.4944, 0.5056, 0.9963], ["O", "3d", 0.8142, 0.1858, 0.3031]], "relaxed_in": "r²SCAN+U (U = 1 eV on Np)", "starting_structure": "a calculated one from the Alexandria database"}, "ground_state": {"method": "r²SCAN+U", "program": "dft", "energy_above_hull_meV_per_atom": 83, "magnetic_order": "ferromagnetic", "kind_of_order_is_decided_in_this_method": false}, "notes_on_the_results": {"notes": ["In 10²¹ V/m², Vzz comes out as +12.4 (asymmetry 0.00) at Np1 and +20.8 (asymmetry 0.00) at Np2. That isn't given as a value, since the f shell may be partly filled, and this calculation can't be relied on for which of its orbitals are filled.", "By Löwdin's projections, O1's p orbital along the axis of Vzz holds 1.48 electrons, and the two across it 1.60 each on average; O2's p orbital along the axis of Vzz holds 1.44 electrons, and the two across it 1.63 each on average; O3's p orbital along the axis of Vzz holds 1.50 electrons, and the two across it 1.60 each on average. These counts move charge from anions to cations, so they compare only between sites with like neighbours, and to about 0.03 electron. In our tests an imbalance of under 0.2 electron followed the gradient poorly.", "The remaining notes are on the crystal's structure and ground state.", "The crystal's relaxation began in space group P-3m1 with 15 atoms in the primitive cell, and didn't keep that symmetry.", "The magnetic order is undecided, since the lowest states are too close to rank with confidence.", "The electrons with a U may settle in several states, and this is the lowest that a search found in this cell."]}, "run_times": {"this_property": ["r²SCAN+U single point with electric field gradients (15 atoms, 144 k-points, spin-polarised): 2.3 min on 4 vCPUs (Intel Xeon).", "r²SCAN+U single point (15 atoms, 144 k-points, spin-polarised): 83 s on 4 vCPUs (Intel Xeon).", "Together these used 15 vCPU-minutes."]}}